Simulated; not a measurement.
{"step": "WOF4* + SiI3* → WOF3* + SiFI3*", "face": "tetragonal WSi₂(112)", "about": "Part of a network of reactions for the thermal atomic layer deposition of WSi2 on itself. The slab was cut from the crystal at rev-vdW-DF2's lattice (a = 3.226, c = 7.858 Å), and is 8.4 Å thick, with its lowest 57% of atoms held and Si outermost. In rev-vdW-DF2 it had the lowest surface energy of 19 endings of 9 low-index faces that aren't polar, each in its smallest cell, at chemical potentials midway between those of the film's equilibria with its two neighbouring solids. In rev-vdW-DF2's tests of this slab with Cl, CO and an adatom, a finer k-mesh than the energies' moved an energy of adsorption by up to 0.005 eV (0.3%), a wider cell (where the site was the same) by 0.04 eV (2.4%), and more held layers by 0.09 eV (5.5%), where the percentages are of those energies' mean size. Its outer atoms shift off their symmetric places, in patterns that lie within 0.02 eV a cell of one another. The film is taken to be this form of the crystal, though it may grow in another, or be amorphous.", "method": "Plane-wave PAW DFT in our DFT code. rev-vdW-DF2 made the structures and vibrations, from starts that learned potentials proposed, and r²SCAN+rVV10, optB88-vdW and RPBE are single points on those structures. optB88-vdW is close kin to rev-vdW-DF2, so their agreement shows little, and RPBE has no dispersion, so it binds large fragments too weakly. A star marks what is adsorbed. Each fragment is alone in its cell on a clean face, where a film that grows is crowded and rough. Energies are electronic, with no zero-point energy unless they say so. The slab is W32Si80, with its lowest 64 atoms held, in a cell of 1.66 nm² by 27.5 Å, with a dipole correction. Its k-mesh is 2×2 shifted for structures and 3×3 shifted for energies, which are extrapolated from a Gaussian smearing of 0.2 eV. Each energy had a search for lower electronic states. rev-vdW-DF2's also tested for a magnet, and the other methods have spin only where it found one. Wavenumbers are with the slab held still, so by the reduced mass the stretch of a bond to one of its atoms is too low, by up to about half where that atom is much the lighter. Reactants and products are each at their lowest found, and apart, from runs that aren't among those timed here. For a metal complex that any cycle doses, a whole silane, H2, O2, O3 and N2O, that is only among the forms in which it lands from the gas. Atoms count as bonded within 1.22 times the sum of their covalent radii plus 0.1 Å, and hollows of different stacking aren't told apart.", "search": "The learned potential PET-MAD began 18 scans and 40 guesses with the bonds half made, and refined the lowest, which it also tried at 24 other places. Another learned potential climbed from 32 copies of the lowest tops. DFT tried 4 of the lowest paths, and a lower one may exist. Moves between sites and conformers are taken to be faster than the step. One calculator jumped between all these structures, which is the likely cause of any warning on its trajectory's energy.", "known_errors": ["Against 15 barriers of small molecules on Ru, Rh, Ir and NiAl, derived from measurements (three are those of functionals that match molecular beams, one of them RPBE), the mean absolute error was 0.41 eV (46% of the mean size) in rev-vdW-DF2, 0.50 (55%) in r²SCAN+rVV10, 0.35 (39%) in optB88-vdW and 0.16 (18%) in RPBE. On average rev-vdW-DF2 put the 7 from the gas 0.56 eV (77%) too low, the 5 splittings on the surface 0.29 eV (31%) too low and the 3 recombinations 0.28 eV (22%) too high. In rev-vdW-DF2, 29 differences between them of over 0.2 eV (0.87 on average) were 58% off, and 86% had the right sign. So rev-vdW-DF2 missed our pass mark (0.2 eV and 25%, with differences under 50% off and 85% right in sign). RPBE met it. Trends between faces are barely tested. No measured case had a halogen, a precursor or a large ligand, or was on Mo or a silicide.", "In all 26 whole reactions that were checked against tabulated enthalpies (of metal halides, carbonyls and RuO₄), all four methods put the way from the gaseous precursor to the film too far uphill, by a mean 1.6 to 1.9 eV a molecule (47% to 57% of the mean size). Their spread doesn't show this error, and how it's shared among the steps is unknown.", "A random 162 steps were searched again on PET-MAD alone, about three times as hard and from another seed. In rev-vdW-DF2 its top was over 0.1 eV lower (about 14% of a typical barrier) in 24, and that much higher in 11. Only 10 of the lower ones were converged saddles that lead to the products, and those were at most 0.5 eV lower.", "As a test of the program alone, VASP made r²SCAN+rVV10 single points on the same structures for 1099 steps of smaller fragments without spin. Its barriers differed from our DFT code's by a mean 0.004 eV (0.6% of their mean size), and by at most 0.03."], "outcome": "The top is a saddle that was converged on DFT's forces, with a negative curvature along its mode. DFT relaxations from its two sides gave the structures before and after it. Those could stop at 0.05 eV/Å, so either may be a shelf and no true minimum.", "top_above_the_reactants_eV": {"rev-vdW-DF2": 0.45, "r²SCAN+rVV10": 0.45, "optB88-vdW": 0.43, "RPBE": 0.7, "range": "0.27 eV, 53% of their mean size (0.02 eV without RPBE)"}, "reaction_energy_eV": {"rev-vdW-DF2": -0.96, "r²SCAN+rVV10": -1.18, "optB88-vdW": -0.87, "RPBE": -0.36, "range": "0.82 eV, 97% of their mean size (0.31 eV without RPBE)", "signs": "agree"}, "rates": {"about": "By transition-state theory, at kT/h over the highest in free energy of the top and the two sides, with no tunnelling, diffusion or count of equivalent paths. Where two fragments meet, a constant is per site, and is to be multiplied by both coverages. The adsorbate's atoms vibrate harmonically on a rigid slab, with imaginary modes and those under 50 cm⁻¹ raised to that, which understates the entropy of what is loosely bound.", "°C": [200, 300, 400], "forward": {"rev-vdW-DF2_zero_point_change_to_the_top_eV": -0.03, "rev-vdW-DF2_prefactor_over_the_top_at_300_°C_per_s": "4.7e+12", "log10_rate_constant_per_s": {"rev-vdW-DF2": [8.2, 9.0, 9.6], "r²SCAN+rVV10": [8.2, 9.0, 9.6], "optB88-vdW": [8.4, 9.2, 9.8], "RPBE": [5.6, 6.8, 7.7], "range": [2.8, 2.4, 2.1], "range_without_RPBE": [0.2, 0.2, 0.2]}}, "backward": {"rev-vdW-DF2_zero_point_change_to_the_top_eV": -0.04, "rev-vdW-DF2_prefactor_over_the_top_at_300_°C_per_s": "6.1e+13", "log10_rate_constant_per_s": {"rev-vdW-DF2": [-0.8, 1.8, 3.6], "r²SCAN+rVV10": [-3.3, -0.2, 1.9], "optB88-vdW": [0.3, 2.7, 4.4], "RPBE": [2.9, 4.9, 6.2], "range": [6.2, 5.1, 4.3], "range_without_RPBE": [3.6, 2.9, 2.5]}}}, "in_rev-vdW-DF2": {"apart": {"WOF4*": "W to 1 Si", "SiI3*": "Si to 1 Si", "WOF3*": "W to 2 Si and 1 W; F to 1 Si; O to 1 Si", "SiFI3*": "no bond to the slab"}, "along_the_path": {"before": {"eV_against_the_top_on_the_structures_mesh": -0.42, "parting_W1–F2_Å": 1.87, "forming_F2–Si8_Å": 4.1, "bonded": "W to 1 Si; Si to 1 Si"}, "top": {"eV_against_the_top_on_the_structures_mesh": 0.0, "parting_W1–F2_Å": 2.01, "forming_F2–Si8_Å": 2.19, "bonded": "W to 1 Si; Si to 1 Si; I to 1 Si"}, "after": {"eV_against_the_top_on_the_structures_mesh": -1.53, "parting_W1–F2_Å": 3.81, "forming_F2–Si8_Å": 1.61, "bonded": "W to 1 Si; Si to 1 Si; I to 1 Si"}}, "at_the_top": {"bonds_to_the_slab_Å": {"W1–Si(s)": [2.95], "Si8–Si(s)": [2.41], "I9–Si(s)": [2.7]}, "own_bonds_Å": {"W1–F2": 2.01, "W1–F3": 1.87, "W1–F4": 1.85, "W1–F5": 1.87, "W1–O6": 1.71, "F2–Si8": 2.19, "I7–Si8": 2.47, "Si8–I9": 3.09, "Si8–I10": 2.46}, "bader_charge_e": -0.48, "bader_charges_e": {"W1": 2.93, "F2": -0.75, "F3": -0.63, "F4": -0.59, "F5": -0.62, "O6": -0.76, "I7": -0.37, "Si8": 1.04, "I9": -0.35, "I10": -0.37}, "work_function_eV": {"clean": 4.64, "with_it": 5.02}, "largest_move_of_a_slab_atom_Å": 0.45, "wavenumbers_cm-1": "186i 13 17 22 23 32 39 44 55 58 58 69 77 98 100 115 176 193 195 233 254 259 275 376 389 408 619 637 664 966", "structure_Å": "W1 0.00 0.00 3.05; F2 1.21 -1.39 2.25; F3 1.33 1.23 2.59; F4 -1.19 1.39 3.32; F5 -1.41 -1.21 2.85; O6 0.52 -0.45 4.61; I7 4.17 -1.34 3.60; Si8 2.73 -2.96 2.43; I9 4.98 -5.07 2.53; I10 1.23 -4.26 3.89; Si(s) -0.54 0.20 0.16; Si(s) 2.62 -2.94 0.03; Si(s) 5.67 -5.89 0.06"}}, "notes": ["WOF4* is taken as it lands from the gas, with no full bond from its W to the slab. A form with one may be much lower, and may be the one in which it lands on another face.", "SiFI3* is taken as it lands from the gas, with no full bond from its Si to the slab. A form with one may be much lower, and may be the one in which it lands on another face.", "Whatever has over nine atoms other than H is in a wider cell than the rest. Each energy is taken against its own cell's clean slab.", "Past the top further bonds part, to give WOF3* + SiFI2* + I*, so the path doesn't end at the equation's products, and any backward rate follows only from detailed balance."], "run_times": ["a search for a fragment's poses with the learned potential PET-MAD (118 atoms): 802 s on 16 vCPUs (AMD EPYC).", "a search for a step's saddles with the learned potential PET-MAD (122 atoms): 1,521 s on 16 vCPUs (AMD EPYC).", "rev-vdW-DF2 search for a saddle and its ends in our DFT code, with the learned potential PET-MAD choosing the steps, 2 runs (122 atoms): 2,934 to 3,838 s each on 16 vCPUs (AMD EPYC, Intel Xeon).", "rev-vdW-DF2 relaxation of a slab in our DFT code (112 atoms): 51 s on 16 vCPUs (AMD EPYC).", "rev-vdW-DF2 single point on a slab in our DFT code, with a search for lower electronic states, 3 runs (112 to 122 atoms): 35 to 368 s each on 16 vCPUs (AMD EPYC).", "r²SCAN+rVV10 single point on a slab in our DFT code, with a search for lower electronic states, 2 runs (112 to 122 atoms): 165 to 706 s each on 16 vCPUs (AMD EPYC, Intel Xeon).", "optB88-vdW single point on a slab in our DFT code, with a search for lower electronic states, 2 runs (112 to 122 atoms): 87 to 110 s each on 16 vCPUs (AMD EPYC).", "RPBE single point on a slab in our DFT code, with a search for lower electronic states, 2 runs (112 to 122 atoms): 58 to 62 s each on 16 vCPUs (AMD EPYC).", "searches for saddles and their ends with a learned potential, and not DFT (122 atoms): 23 s on one shared H100.", "rev-vdW-DF2 force constants of an adsorbate by finite differences in our DFT code, 2 runs (122 atoms): 532 to 1,527 s each on 16 vCPUs (AMD EPYC, Intel Xeon)."]}